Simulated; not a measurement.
{"formula": "Ba4CaH10", "space_group": "R-3m", "property": "band gap", "method": {"name": "HSE06, without phonons or spin–orbit coupling, but for the values that name the coupling", "program": "dft", "known_error": "In our tests on 150 semiconductors to which it gave 1 to 4 eV, HSE06 missed the measured gap by 0.3 eV on average, and was up to about 1 eV too narrow in ionic ones."}, "notes": ["Coordinates of k are in the reciprocal axes of the conventional cell."], "structure": {"cell": {"a": 4.374, "c": 53.047}, "sites": [["Ba", "6c", 0, 0, 0.2016], ["Ba", "6c", 0, 0, 0.395], ["Ca", "3a", 0, 0, 0], ["H", "6c", 0, 0, 0.0434], ["H", "6c", 0, 0, 0.1499], ["H", "6c", 0, 0, 0.2536], ["H", "6c", 0, 0, 0.3447], ["H", "6c", 0, 0, 0.4471]], "relaxed_in": "r²SCAN", "starting_structure": "a calculated one from the Alexandria database"}, "values": {"band_gap_eV": 1.66, "gap_type": "indirect", "valence_top_at": "Γ", "conduction_bottom_at": "zone-boundary point k = (0, 0.5, 1)", "least_direct_gap_eV": 3.01, "least_direct_gap_at": "zone-boundary point k = (0, 0.5, 1)", "band_gap_with_spin_orbit_eV": 1.66}, "ground_state": {"method": "r²SCAN", "program": "dft", "energy_above_hull_meV_per_atom": 66, "band_gap_eV": 1.08, "magnetic_order": "none"}, "notes_on_the_results": {"notes": ["Spin–orbit coupling doesn't change the gap in r²SCAN on this structure, and so is taken not to change HSE06's."]}, "run_times": {"this_property": ["HSE06 single point with band energies (15 atoms, 64 k-points, bands at 2 k-points): 19 s on 16 vCPUs (Intel Xeon).", "r²SCAN+SOC single point with band energies (15 atoms, 49 k-points, with a search for the band edges over many further k-points): 7 s on 16 vCPUs (AMD EPYC).", "Together these used 6.9 vCPU-minutes.", "Of these, the runs added for a study of the band edges with spin–orbit coupling (methods run: r²SCAN+SOC) used 1.9 vCPU-minutes.", "A calculation may also rest on runs that weren't added for it."]}}